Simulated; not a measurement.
{"formula": "LaPtAu11", "space_group": "C2/m", "property": "relaxed structure and formation energy", "method": {"name": "r²SCAN", "program": "dft", "known_error": "On alloys and other crystals with few anions or none in our tests, it missed measured formation enthalpies by 0.05 eV per atom and volumes by 1.5% on average. Its competing phases and elements may have used any of our builds. Put on one zero, their energies agreed within 0.13 meV per atom in nine of ten, but about one magnetic run in fifty ended in another state."}, "notes": ["A learned potential took the relaxation's first steps, and DFT finished it. No distortion of lower symmetry was looked for, except any that an order of spins or orbitals brings, so the crystal may be unstable against one.", "The values with spin–orbit coupling rest on a further run, with no atom moved. All the others leave it out.", "The hull is built from a list of measured and predicted phases of these elements, in the same method. Most of those were relaxed by a learned potential and then loosely by DFT, which in a few left the potential's cell as it was.", "In our tests the cohesive energies of 22 transition metals missed by 0.4 eV per atom on average, and a compound carries its elements' errors in proportion.", "The states at the Fermi level are averaged over about 0.1 eV.", "A label such as Au1 counts that element's sites, in the structure's order.", "The formation energy is relative to double hcp La, fcc Pt and fcc Au.", "Our list of phases has no other structure of this formula, so none was compared."], "values": {"formation_energy_eV_per_atom": -0.261, "energy_above_hull_meV_per_atom": 32, "cohesive_energy_eV_per_atom": 3.9, "band_gap_eV": 0.0, "states_at_fermi_level_per_eV_per_atom": 0.28, "unenhanced_sommerfeld_coefficient_mJ_per_K2_per_mol_of_atoms": 0.67, "density_g_per_cm3": 16.68, "volume_Å3_per_atom": 19.15, "magnetic_order": "none", "formation_energy_with_spin_orbit_eV_per_atom": -0.261, "band_gap_with_spin_orbit_eV": 0.0, "states_at_fermi_level_with_spin_orbit_per_eV_per_atom": 0.3, "dimensions_of_bonding": 3, "is_polar": false, "nearest_neighbours_Å": {"Au–Au": 2.72, "Pt–Au": 2.77, "La–Au": 3.26}, "neighbours": {"La": "18 Au at 3.26 to 3.66 Å and 2 Pt at 3.53 Å", "Pt": "10 Au (4 at 2.77, 2 at 2.81 and 4 at 2.82 Å) and 2 La at 3.53 Å [icosahedron]", "Au1": "8 Au (4 at 2.72 and 4 at 2.94 Å), 2 Pt at 2.81 Å and 2 La at 3.61 Å [icosahedron]", "Au2": "10 Au at 2.75 to 2.90 Å and 2 La at 3.66 Å [icosahedron]", "Au3": "9 Au at 2.72 to 3.13 Å, 1 Pt at 2.77 Å and 2 La at 3.43 and 3.50 Å [distorted icosahedron]", "Au4": "1 Pt at 2.82 Å, 12 Au at 2.88 to 3.63 Å and 1 La at 3.26 Å"}, "lowest_mixture_of_other_formulas": [{"formula": "Au", "share_of_atoms": 0.5}, {"formula": "LaAu6", "space_group": "C2/c", "share_of_atoms": 0.269, "formation_energy_eV_per_atom": -0.484, "structure_is_by_analogy": true}, {"formula": "LaPt2Au3", "space_group": "Imm2", "share_of_atoms": 0.231, "formation_energy_eV_per_atom": -0.707, "structure_is_by_analogy": true}], "energy_above_that_mixture_meV_per_atom": 32}, "structure": {"cell": {"a": 5.625, "b": 13.503, "c": 7.061, "beta": 111.8}, "sites": [["La", "2a", 0, 0, 0], ["Pt", "2c", 0, 0, 0.5], ["Au", "2d", 0, 0.5, 0.5], ["Au", "4e", 0.25, 0.25, 0], ["Au", "8j", 0.1085, 0.3928, 0.2155], ["Au", "8j", 0.1593, 0.1711, 0.3498]], "relaxed_in": "r²SCAN", "before_relaxation": {"source": "a calculated one from the Alexandria database", "space_group": "C2/m", "cell": {"a": 5.642, "b": 13.653, "c": 7.148, "beta": 111.5}, "sites": [["La", "2a", 0, 0, 0], ["Pt", "2c", 0, 0, 0.5], ["Au", "2d", 0, 0.5, 0.5], ["Au", "4e", 0.25, 0.25, 0], ["Au", "8j", 0.1083, 0.3931, 0.2149], ["Au", "8j", 0.159, 0.1714, 0.3504]]}}, "notes_on_the_results": {"notes": ["No lower state came from starting with parallel spins."]}, "run_times": {"relaxation_and_ground_state": ["The learned potential PET-MAD, first guess at the structure, which DFT may not use (13 atoms): 13 s on 4 vCPUs (AMD EPYC).", "r²SCAN single point, 2 runs (13 atoms): 20 s (40 k-points, spin-polarised) and 31 s (160 k-points, light settings) on 4 vCPUs (Intel Xeon).", "r²SCAN single point, 3 runs (13 atoms): from 9 s (160 k-points, spin-polarised, light settings) to 10 s (420 k-points) on 16 vCPUs (AMD EPYC), summing to 28 s.", "r²SCAN relaxation, 2 runs (13 atoms): 15 s (192 k-points, 5 steps) and 19 s (420 k-points, 4 steps) on 16 vCPUs (AMD EPYC).", "r²SCAN single point with band energies (13 atoms, 240 k-points, bands at 294 k-points): 46 s on 16 vCPUs (Intel Xeon).", "r²SCAN single point with density of states (13 atoms, 80 k-points, 640-point k-mesh for the density of states): 37 s on 16 vCPUs (Intel Xeon).", "r²SCAN+SOC single point with density of states (13 atoms, 80 k-points, 640-point k-mesh for the density of states): 49 s on 16 vCPUs (AMD EPYC).", "Together these used 56 vCPU-minutes."]}}